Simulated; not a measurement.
{"material": "amorphous Ge₂₄Se₆₅Te₁₁", "nominal_atomic_percent": {"Ge": 24.0, "Se": 65.0, "Te": 11.0}, "how_its_cells_were_made": "A learned potential (a NEP) cooled 6 melts of about 100 atoms (starting temperature 1200 K) at 0.7 K/ps, under 0.3 GPa, and another, PET-MAD, annealed them. VASP, in r²SCAN+rVV10 without spin, then relaxed each glass's atoms and volume at 0 K. The melts were cooled under a load, which was chosen to bring six trial glasses near their measured densities. So fast a quench leaves more disorder than a real glass has, and the composition may really crystallise or unmix.", "cell": "Number 5 of 6. One cell's values scatter about the glass's.", "atoms_in_the_cell": {"Ge": 24, "Se": 65, "Te": 11}, "structure": {"method": "A learned potential's quench, last relaxed in r²SCAN+rVV10 by our DFT code.", "cubic_cell_side_angstrom": 14.642, "positions_angstrom": {"Ge": [[11.66, 5.83, 7.54], [4.58, 0.81, 6.0], [2.33, 2.09, 11.44], [8.58, 4.29, 9.97], [6.94, 7.8, 8.93], [2.95, 6.14, 2.24], [1.83, 9.56, 1.74], [0.28, 1.34, 14.05], [4.86, 9.61, 11.67], [2.31, 9.56, 9.95], [3.2, 3.19, 8.27], [14.55, 11.25, 4.51], [8.89, 0.79, 10.03], [1.12, 11.45, 7.3], [1.79, 12.85, 0.05], [8.05, 13.42, 0.3], [13.85, 7.72, 9.42], [0.35, 5.29, 8.12], [5.58, 6.44, 3.81], [2.68, 14.32, 8.8], [10.32, 8.75, 13.62], [5.01, 11.25, 0.65], [7.0, 8.76, 6.03], [9.52, 5.87, 12.96]], "Se": [[0.39, 13.81, 13.07], [14.61, 9.78, 10.33], [10.91, 9.03, 2.31], [8.22, 0.73, 6.07], [1.57, 13.78, 2.22], [6.95, 0.86, 0.06], [8.82, 8.18, 7.5], [6.71, 9.87, 10.14], [13.8, 4.07, 4.98], [1.52, 1.55, 7.93], [6.62, 13.2, 11.57], [9.2, 9.76, 0.8], [9.51, 4.09, 7.84], [11.01, 10.81, 10.68], [10.19, 0.39, 12.01], [1.8, 12.47, 5.27], [13.13, 3.87, 8.22], [0.87, 12.86, 9.2], [6.64, 4.84, 5.19], [6.8, 5.88, 10.36], [13.59, 10.73, 6.64], [2.73, 9.75, 7.63], [2.47, 2.29, 13.78], [0.79, 10.73, 14.62], [8.86, 11.75, 6.85], [14.27, 7.32, 7.09], [11.27, 6.68, 14.38], [3.34, 7.14, 4.35], [8.71, 7.92, 12.1], [9.42, 13.48, 5.36], [10.32, 13.6, 0.97], [6.68, 11.12, 6.22], [3.44, 3.96, 10.5], [10.51, 1.47, 8.4], [0.39, 9.11, 3.57], [4.26, 13.44, 7.27], [0.68, 6.09, 10.33], [5.3, 2.43, 7.57], [12.11, 9.95, 12.56], [2.37, 4.92, 6.92], [5.3, 7.57, 7.21], [10.49, 4.35, 11.45], [6.82, 12.17, 1.93], [12.97, 12.44, 3.2], [11.58, 7.33, 9.66], [8.05, 11.99, 13.01], [6.39, 0.39, 4.52], [1.67, 4.15, 2.14], [5.19, 5.63, 1.62], [2.93, 1.69, 4.52], [13.47, 2.56, 12.67], [7.04, 8.33, 3.71], [4.1, 13.11, 14.12], [14.15, 1.44, 1.64], [9.21, 5.34, 2.17], [0.06, 1.96, 10.69], [11.5, 13.77, 8.43], [7.23, 2.39, 10.46], [7.8, 13.37, 9.55], [5.43, 9.3, 13.98], [3.68, 0.21, 10.86], [1.93, 7.5, 0.6], [3.29, 11.33, 11.2], [3.81, 10.55, 2.57], [3.53, 7.76, 10.94]], "Te": [[11.28, 3.5, 4.88], [10.62, 6.08, 4.22], [8.97, 2.26, 13.83], [14.19, 5.39, 2.83], [3.77, 0.5, 2.45], [10.47, 0.96, 2.58], [11.98, 2.75, 1.14], [7.47, 4.6, 13.94], [7.81, 3.54, 3.35], [11.12, 10.88, 3.98], [11.88, 13.26, 10.87]]}}, "density": {"method": "The volume that VASP's r²SCAN+rVV10 gave after the learned potential's quench.", "known_error": "It was about 4% under the measured density in 32 chalcogenide glasses and films.", "g_per_cm3": 4.38}, "thermal_conductivity": {"method": "Calculated by the harmonic theory of Allen and Feldman, in r²SCAN+rVV10 without spin, by our plane-wave PAW DFT code. That relaxed the cell's atoms again at its volume, to 0.003 eV/Å, and found its force constants by perturbation theory, at 300 eV and Γ. They were interpolated to 4×4×4 wavevectors, with the long-ranged forces of the Born charges. A mode's diffusivity sums its couplings to the others by the heat flux, and we gave that sum's delta function a Gaussian's standard deviation of 0.37 meV, which is four spacings of the lower half of the modes. The modes have Bose–Einstein statistics, and the structure is frozen at every temperature. Anharmonicity, the long free paths of sound waves, any electrons' heat and a film's interfaces are left out.", "known_error": "It usually reads low, and it failed its check on changes. For about 35 chalcogenide glasses and films at room temperature, it gave a median of about 0.75 of the measured value, and 0.6 to 1.15 for eight in ten. Most bulk selenides read about 0.7, as did Ge₂Sb₂Te₅, the best-measured film, while one laboratory's films and two Te-rich glasses mostly read high. It followed the changes among bulk Ge–Ga–Se glasses, but among like tellurides it did worse than assuming none. Other temperatures are unchecked, and many such glasses soften or crystallise below 600 K.", "at_300_k_w_per_m_k": 0.131, "along_x_y_and_z_at_300_k_w_per_m_k": [0.114, 0.146, 0.134], "by_temperature_w_per_m_k": {"100 K": 0.118, "150 K": 0.125, "200 K": 0.128, "250 K": 0.13, "300 K": 0.131, "400 K": 0.132, "500 K": 0.133, "600 K": 0.133}}, "dielectric_response": {"method": "Perturbation theory in r²SCAN+rVV10 by our DFT code, on one shifted k-point, with the ions' part from the harmonic modes at Γ. One soft mode can dominate that part in a cell.", "known_error": "These weren't checked against measurements, and defect levels in a quenched cell's gap can inflate them. In 99 chalcogenide cells the electronic constant was a median 6% above that of a method in VASP, and the static one 9%.", "electronic_dielectric_constant": 7.44, "static_dielectric_constant": 13.4, "mean_born_charges_e": {"Ge": 2.4, "Se": -0.96, "Te": 0.44}}, "run_times": ["r²SCAN+rVV10 relaxation, perturbation theory with a field and Allen–Feldman sums in our DFT code (100 atoms): 1,364 s on 16 vCPUs (AMD EPYC)."]}